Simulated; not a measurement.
{"formula": "CaMnSnO4", "space_group": "Imma", "property": "orbital make-up of the electronic states", "method": {"name": "r²SCAN+U (U = 1.7 eV on Mn), with Löwdin's projections of the states", "program": "our DFT code", "known_error": "In our tests on eleven compounds of Cr to Ni, VASP's U, which acts on other orbitals than our DFT code's, gave the d states 1 to 9 points more of the valence edge, in one made the lowest empty state another band's, and moved the d states' centre up by up to 0.4 eV and the anion's p down by up to 0.6 in the five where those were compared, while another choice of orbitals often changes a share by 10 to 60% of itself."}, "notes": ["Our DFT code projects the states on free atoms' orbitals, made orthogonal by Löwdin's method, and our own script averages over energy, so counts and shares are approximate.", "A shell's centre is the mean energy of the middle 80% of its filled states, over all its element's atoms, and its marks are the means around their 10% and 90% points. Its count includes its share of the bonds, so a formally empty shell has one too.", "What a shell has below the lowest energy that is counted, as in the 2s bands of N, O and F, is left out, so its count can be short.", "Energies are from the valence-band top, and states are counted down to −12 eV, or −17 for Sn 5s. A shell may have gaps between its marks, so its centre is a mean and needn't be a level. Weight in a distant band can pull a mark far out, and the centre too.", "The U lowers the filled states of the shell that it acts on and raises the empty ones, so these figures depend on its size.", "The shares of the highest filled and the lowest empty state are means over any states that are degenerate with them. Those within 0.3 eV can differ, since a flatter band nearby can outweigh that state.", "The empty d shell of Ca is projected on for the shares, and not for the counts.", "The d shell of Ca is wide enough to take in part of the neighbours' states, so its weight in the filled states can be too high.", "These states are calculated without spin–orbit coupling, which would split Sn 5p.", "The remaining notes are on the crystal's structure and ground state.", "In our tests on oxides of divalent Mn or Ni, the gap in r²SCAN with a U was mostly too narrow, by up to 1.8 eV.", "r²SCAN+U can choose the wrong magnetic order, or give one to a crystal that really has none."], "caution": "Some of these results are doubtful; see the notes after them.", "values": {"filled_shells": {"Mn 3d": {"electrons_per_atom": 5.2, "centre_eV": -2.7, "lower_mark_eV": -4.9, "upper_mark_eV": -0.5}, "Sn 5s": {"electrons_per_atom": 0.7, "centre_eV": -7.66, "lower_mark_eV": -8.1, "upper_mark_eV": -6.8}, "Sn 5p": {"electrons_per_atom": 0.9, "centre_eV": -5.32, "lower_mark_eV": -6.0, "upper_mark_eV": -3.7}, "O 2p": {"electrons_per_atom": 5.2, "centre_eV": -3.75, "lower_mark_eV": -6.1, "upper_mark_eV": -2.1}}, "shares_within_0.3_eV_of_the_valence_band_top_percent": {"Mn 3d": 48, "O 2p": 46, "Ca 3d": 2, "Sn 5p": 1, "the rest": 4}, "shares_within_0.3_eV_of_the_conduction_band_bottom_percent": {"Sn 5s": 18, "O 2p": 11, "Mn 3d": 5, "Ca 3d": 2, "the rest": 64}, "shares_of_the_highest_filled_state_percent": {"O 2p": 49, "Mn 3d": 47, "Ca 3d": 1, "the rest": 2}, "shares_of_the_lowest_empty_state_percent": {"Sn 5s": 17, "O 2p": 8, "Mn 3d": 5, "Ca 3d": 2, "the rest": 68}}, "structure": {"cell": {"a": 6.379, "b": 6.423, "c": 9.354}, "sites": [["Ca", "4e", 0, 0.25, 0.613], ["Mn", "4a", 0, 0, 0], ["Sn", "4c", 0.25, 0.25, 0.25], ["O", "8h", 0, 0.0333, 0.2446], ["O", "8i", 0.2288, 0.25, 0.0323]], "relaxed_in": "r²SCAN+U (U = 1.7 eV on Mn)", "starting_structure": "a calculated one from the Alexandria database"}, "ground_state": {"method": "r²SCAN+U", "program": "our DFT code", "energy_above_hull_meV_per_atom": 52, "magnetic_order": "antiferromagnetic"}, "notes_on_the_results": {"notes": ["The rest of the states lies in shells that aren't named, such as most elements' outer s, or in no orbital, as between the atoms. At the conduction-band bottom it is so large that the named shells are a poor description. Most metals' empty p shells aren't projected on, so their neighbours' counts and shares take in part of that weight."]}, "run_times": {"this_property": ["Our DFT code, r²SCAN+U single point with density of states, 2 runs (28 atoms, 48 k-points, 486-point k-mesh for the density of states, spin-polarised): 66 to 74 s each on 16 vCPUs (AMD EPYC).", "Of these, the runs added for the analysis of the shells (methods run: r²SCAN+U) used 18 vCPU-minutes.", "Of these, the runs added for the analysis of the band edges (methods run: r²SCAN+U) used 20 vCPU-minutes.", "A calculation may also rest on runs that weren't added for it."]}}